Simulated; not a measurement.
{"formula": "Pd4AgBi", "space_group": "C2/m", "property": "barrier to an atom's migration", "of": {"atom": "Pd", "mechanism": "vacancy", "path": "the easiest that leads in all three directions"}, "method": {"name": "r²SCAN in a supercell, on paths from nudged elastic bands in the learned potential PET-MAD", "program": "The DFT code, with UPET 0.3.1 and ASE 3.30 for the paths", "known_error": "For vacancies in eight pure metals in our tests, plain r²SCAN missed measured barriers by 0.12 eV on average."}, "notes": ["The barrier is the least energy, above the lowest form of one isolated vacancy, at which the hops that were found join into one network in three directions. The energy to make the vacancy, its binding to other defects, and zero-point motion are left out.", "The supercell has 48 atoms and repeats every 9.1 Å, with the crystal's lattice held. The vacancy is neutral, since the crystal is a metal.", "The potential's own figures, the neighbours at the saddle and the size corrections come from structures that the learned potential PET-MAD relaxed and DFT didn't. The potential was trained on r²SCAN.", "Each energy has its own size correction, for the strain between the defect and its periodic copies, which the potential finds in a cell of 288 atoms.", "An element's sites are numbered in the order in which the structure lists them.", "The search follows a limited number of forms and hops, and can miss a lower path.", "Fixed settings of the search for hops, unless a run says otherwise: BFGS relaxes the defect's forms to 0.015 eV/Å or for 150 steps, whichever comes first. Each hop is first relaxed halfway along, in up to 5 of the roomiest ways past the atoms in between. Only hops that may bear on a barrier, and a few more, get a band, by one of those ways. Another way gets one only if its middle lies below that band's top, so a lower way can be missed. A band starts with 5 to 9 images between its ends, and has springs of 1 eV/Å² and the improved tangent. FIRE moves it to 0.3 eV/Å or for 25 steps, and then, with its top image climbing and looser limits for the others, to 0.04 eV/Å or for 80 steps. A band that passes a resting place is split there. A top image that hasn't settled is then moved on its own, by BFGS. A hop is given up if its ends relax to other places, if over 0.12 eV/Å is left on its top image, or if an atom jumps over 2.2 Å between images. In a larger cell BFGS relaxes each form and saddle to 0.01 eV/Å or for 110 steps, with a saddle kept from moving along its unstable mode, or along its band if none is found. It counts as lost there if its fastest atom's distance to one of its 4 nearest neighbours changes by over 0.3 Å. Any band still running 120 minutes into the search is stopped, and so is any relaxation at 180 minutes.", "Fixed settings of the denser bands in PET-MAD: up to 12 hops that still have no saddle, and may decide the easiest path or the barrier that was asked for, get such bands from two starts, and keep the lower. Those have 7 to 35 images between their ends, whatever number the run has set, and springs of 5 eV/Å². FIRE moves them whole for up to 250 steps, and only then do their top images climb, by BFGS. They are given up 220 minutes into the search, and in this potential the search's other two limits on time are 180 minutes longer than usual.", "Fixed settings of DFT's correction of a hop: it takes up to 10 quasi-Newton steps, which start from the potential's force constants and move no atom over 0.2 Å. They end once the next is predicted to change the energy by under 0.02 eV, or 0.06 after the last that is allowed, and that change is added. A saddle whose first forces reach 0.15 eV/Å (rms) is also tested by a step off it, if any step is left.", "The values leave out spin–orbit coupling."], "structure": {"cell": {"a": 9.084, "b": 4.013, "c": 5.871, "beta": 109.39}, "sites": [["Pd", "4i", 0.3303, 0, 0.161], ["Pd", "4i", 0.3347, 0, 0.6726], ["Ag", "2a", 0, 0, 0], ["Bi", "2c", 0, 0, 0.5]], "relaxed_in": "r²SCAN", "starting_structure": "a calculated one from the Alexandria database"}, "values": {"barrier_in_all_three_directions_eV": 1.03, "hops_calculated_in_DFT": [{"between": "Pd2 and Pd2", "length_Å": 2.9, "saddle_above_the_lowest_form_eV": 0.7}, {"between": "Pd2 and Pd1", "length_Å": 2.88, "direction": "along c", "saddle_above_the_lowest_form_eV": 0.8}, {"between": "Pd2 and Pd1", "length_Å": 2.86, "saddle_above_the_lowest_form_eV": 0.8}, {"between": "Pd2 and Pd1", "length_Å": 2.87, "direction": "along [201]", "saddle_above_the_lowest_form_eV": 1.03}], "neighbours_of_the_moving_atom": {"at_the_limiting_saddle": "2 Ag at 2.63 Å and 2 Bi at 2.64 Å", "nearest_other_atom_there": "Pd at 2.99 Å", "nearest_Ag_there_had_they_not_moved": "2.44 Å", "nearest_Ag_when_it_is_on_its_lattice_site": "3 at 2.83 to 2.87 Å"}, "size_correction_in_the_barrier_eV": -0.02, "by_the_learned_potential_alone": {"barrier_in_all_three_directions_eV": 1.11, "energies_along_the_limiting_hop_without_size_correction_eV": [0.0, 0.34, 0.88, 1.12, 0.95, 0.52, 0.28], "limiting_hop_bows_by_Å": 0.0}}, "ground_state": {"method": "r²SCAN", "program": "dft", "energy_above_hull_meV_per_atom": 38, "magnetic_order": "none"}, "notes_on_the_results": {"notes": ["As the potential relaxes it, without DFT, the vacancy is lowest at Pd2. It is 0.28 eV higher at Pd1.", "For the lowest vacancy, the limiting saddle and the other saddles, DFT's energy is that of a structure which the potential relaxed and DFT didn't, since DFT's forces on it were already small. Only hops between Pd's own sites were tried, though in an alloy a path through another element's may be lower.", "On the potential's vacancy and saddle, r²SCAN found forces of 0.04 eV/Å (rms), for which the change from relaxing, under 0.02 eV, was only estimated.", "Of 12 candidate hops, the potential has a finished band for 6. With no correction for the cell's size, it has the limiting hop's top at 1.12 eV. The lowest hops that this calculation left to the potential are one from Pd1 to Pd1, of 2.81 Å, with its top at 1.04 eV; one from Pd2 to Pd1, of 2.99 Å along c, at 1.18 eV. Those with no finished band include one from Pd2 to Pd2, of 4.02 Å along [102], whose roughly relaxed middle lies at 2.84 eV.", "The easiest path, which crosses the crystal along b, takes 0.70 eV, by a calculation that rests partly on structures which only the potential relaxed.", "In the supercell the potential has 0.81 eV for the saddle that limits its own easiest path, and on the same structures, with no atom moved, a second potential, PET-OMat, has 0.78 eV."]}, "run_times": {"this_property": ["The learned potential PET-MAD, relaxations and nudged elastic bands for a vacancy's hops, then single points of the smaller cell in PET-OMat (47 atoms, at least 6 paths, minima and saddles relaxed again with 287 atoms): 2.4 min on 16 vCPUs (AMD EPYC).", "The learned potential PET-MAD, finite-difference Hessian to precondition DFT's steps, 5 runs (47 atoms): 41 to 65 s each on 4 vCPUs (AMD EPYC), summing to 4.3 min.", "r²SCAN single point, 5 runs (47 atoms, 80 k-points): 70 s to 3.0 min each on 16 vCPUs, summing to 11 min.", "Together these used 3.9 vCPU-hours."]}}